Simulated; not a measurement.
{"formula": "ScHf2Al9", "space_group": "P4/mmm", "property": "relaxed structure and formation energy", "method": {"name": "r²SCAN", "program": "dft", "known_error": "On alloys and other crystals with few anions or none in our tests, it missed measured formation enthalpies by 0.05 eV per atom and volumes by 1.5% on average. Its competing phases and elements may have used any of our builds. Put on one zero, their energies agreed within 0.13 meV per atom in nine of ten, but about one magnetic run in fifty ended in another state."}, "notes": ["A learned potential took the relaxation's first steps, and DFT finished it. No distortion of lower symmetry was looked for, except any that an order of spins or orbitals brings, so the crystal may be unstable against one.", "The values with spin–orbit coupling rest on a further run, with no atom moved. All the others leave it out.", "The hull is built from a list of measured and predicted phases of these elements, in the same method. Most of those were relaxed by a learned potential and then loosely by DFT, which in a few left the potential's cell as it was.", "In our tests the cohesive energies of 22 transition metals missed by 0.4 eV per atom on average, and a compound carries its elements' errors in proportion.", "The states at the Fermi level are averaged over about 0.1 eV.", "A label such as Al1 counts that element's sites, in the structure's order.", "The formation energy is relative to hcp Sc (ferromagnetic in r²SCAN, unlike the real metal; the moments lower that metal by about 40 meV per Sc atom), hcp Hf and fcc Al.", "Our list of phases has no other structure of this formula, so none was compared."], "values": {"formation_energy_eV_per_atom": -0.438, "energy_above_hull_meV_per_atom": 14, "cohesive_energy_eV_per_atom": 4.53, "band_gap_eV": 0.0, "states_at_fermi_level_per_eV_per_atom": 0.33, "unenhanced_sommerfeld_coefficient_mJ_per_K2_per_mol_of_atoms": 0.77, "density_g_per_cm3": 5.3, "volume_Å3_per_atom": 16.84, "magnetic_order": "none", "formation_energy_with_spin_orbit_eV_per_atom": -0.438, "band_gap_with_spin_orbit_eV": 0.0, "states_at_fermi_level_with_spin_orbit_per_eV_per_atom": 0.33, "dimensions_of_bonding": 3, "is_polar": false, "nearest_neighbours_Å": {"Al–Al": 2.87, "Hf–Al": 2.87, "Sc–Al": 2.87}, "neighbours": {"Sc": "12 Al (4 at 2.87 and 8 at 2.88 Å) [cuboctahedron]", "Hf": "12 Al (4 at 2.87 and 8 at 2.88 Å) [cuboctahedron]", "Al1": "4 Sc at 2.87 Å and 8 Al at 2.88 Å [cuboctahedron]", "Al2": "8 Al at 2.87 Å and 4 Hf at 2.88 Å [cuboctahedron]", "Al3": "8 Al (4 at 2.87 and 4 at 2.88 Å) and 4 Hf at 2.87 Å [cuboctahedron]", "Al4": "8 Al (4 at 2.87 and 4 at 2.88 Å), 2 Hf at 2.88 Å and 2 Sc at 2.88 Å [cuboctahedron]"}, "lowest_mixture_of_other_formulas": [{"formula": "HfAl3", "space_group": "I4/mmm", "share_of_atoms": 0.667, "formation_energy_eV_per_atom": -0.439, "structure_is_from": "the Materials Project"}, {"formula": "ScAl3", "space_group": "Pm-3m", "share_of_atoms": 0.333, "formation_energy_eV_per_atom": -0.481, "structure_is_from": "the Materials Project"}], "energy_above_that_mixture_meV_per_atom": 14}, "structure": {"cell": {"a": 4.064, "c": 12.23}, "sites": [["Sc", "1a", 0, 0, 0], ["Hf", "2g", 0, 0, 0.3337], ["Al", "1c", 0.5, 0.5, 0], ["Al", "2e", 0, 0.5, 0.5], ["Al", "2h", 0.5, 0.5, 0.334], ["Al", "4i", 0, 0.5, 0.1669]], "relaxed_in": "r²SCAN", "before_relaxation": {"source": "a calculated one from the Alexandria database", "space_group": "P4/mmm", "cell": {"a": 4.094, "c": 12.291}, "sites": [["Sc", "1a", 0, 0, 0], ["Hf", "2g", 0, 0, 0.3324], ["Al", "1c", 0.5, 0.5, 0], ["Al", "2e", 0, 0.5, 0.5], ["Al", "2h", 0.5, 0.5, 0.3343], ["Al", "4i", 0, 0.5, 0.1672]]}}, "notes_on_the_results": {"notes": ["The relaxed crystal is itself among the listed phases, one from Alexandria.", "No lower state came from starting with parallel or opposed spins."]}, "run_times": {"relaxation_and_ground_state": ["The learned potential PET-MAD, first guess at the structure, which DFT may not use (12 atoms): 12 s on 4 vCPUs (Intel Xeon).", "r²SCAN single point, 6 runs (12 atoms): from 5 s (144 k-points, light settings) to 19 s (144 k-points, spin-polarised, light settings) on 4 vCPUs, summing to 87 s.", "r²SCAN single point, 4 runs (24 atoms, 72 k-points, spin-polarised, light settings): 8 to 15 s each on 16 vCPUs, summing to 45 s.", "r²SCAN relaxation, 2 runs (12 atoms, 4 steps): 10 s (432 k-points) and 13 s (243 k-points) on 16 vCPUs (Intel Xeon).", "r²SCAN single point with band energies (12 atoms, 256 k-points, bands at 130 k-points): 5 s on 16 vCPUs (AMD EPYC).", "r²SCAN single point with density of states (12 atoms, 147 k-points, 1,176-point k-mesh for the density of states): 9 s on 16 vCPUs (AMD EPYC).", "r²SCAN+SOC single point with density of states (12 atoms, 147 k-points, 1,176-point k-mesh for the density of states): 16 s on 16 vCPUs (AMD EPYC).", "Together these used 33 vCPU-minutes."]}}